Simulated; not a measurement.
{"material": "amorphous Ga₀.₆Ti₀.₄O₁.₄₆N₀.₁₆ on 4H-SiC", "family": "amorphous insulators on GaN and silicon carbide", "design": {"channel": "4H-SiC", "host": "Ga", "guest": "Ti", "share": 0.4, "nitrogen": 0.1}, "what": "one periodic stack of amorphous Ga₀.₆Ti₀.₄O₁.₄₆N₀.₁₆ and 4H-SiC(0001), with two interfaces", "formula": "Ga24Ti16C120H24N8O68Si120", "method": "Quenched from the melt with the learned potential PET-MAD, and partly relaxed in r²SCAN with the channel's inner planes held. The barriers use this stack's line-up, HSE06 edges for the channel, and dielectric-dependent PBE0 edges for the vibrating glass. The channel is two mirrored halves, whose backs are capped with hydrogen and face each other across a gap.", "check_against_measurements": {"summary": "Barriers for holes were compared with 18 photoemission values from three groups, mostly of simple oxides on GaN. A change of insulator within one group's values was 0.63 eV off, against 1.03 eV for predicting no change, but among the metal oxides alone it was hardly better than predicting no change. Barriers for electrons failed the same check (1.6 eV off, no better than no change), and oxynitrides, the interface's own dipole and the other properties are unchecked.", "properties": {"barrier for holes": {"bar": "missed, with an error in a change of 0.63 eV, where 0.5 was allowed and predicting no change gives 1.03", "least_change_taken_as_resolved": "0.65 eV"}}, "failed": {"barrier for electrons": "an error in a change of 1.63 eV, against a bar of 0.50 and 1.60 for predicting no change"}}, "known_limit": "Against 12 measured cases on GaN and SiC, ten of this method's conduction edges were within about 0.8 eV, as often high as low. MgO's was about 3 eV too low, and that of an oxide of Al and Ti 1.5 eV too high. So a change in the barrier for electrons between insulators was no better than predicting none.", "caveats": ["By our own rule, a cell is partly crystallised if its cations' strongest Bragg peak is over half a perfect crystal's. Glassy ones have 0.15 to 0.4 of it, and some lie between.", "The hybrid's gaps of these glasses can miss those of real films by about 2 eV either way. Silica's is 9.9 eV against a measured 8.9 (Afanas'ev and Stesmans, 2000), and MgO's barriers on GaN are 2.3 eV for holes and 0.1 for electrons, against a measured 1.2 and 2.8 (Supardan and colleagues, 2019)."], "quench_ps": 15.0, "partly_crystallised": false, "strongest_bragg_peak_of_the_cations": 0.255, "barriers_ev": {"electrons": -0.179, "holes": 1.891}, "r2scan_gap_at_one_k_point_ev": 1.818, "largest_force_left_ev_angstrom": 0.125, "structure_from_learned_potential": {"lattice_angstrom": [[9.228, 5.328, 0.0], [-9.228, 5.328, 0.0], [0.0, 0.0, 45.133]], "sites_fractional": [["Si", 0.0002, 0.5036, 0.6065], ["Si", 0.1639, 0.8333, 0.6079], ["Si", 0.0008, 0.006, 0.6068], ["Si", 0.1685, 0.3396, 0.6076], ["Si", 0.3322, 0.6678, 0.6072], ["Si", 0.3374, 0.1677, 0.608], ["Si", 0.4982, 0.5028, 0.6067], ["Si", 0.6678, 0.8376, 0.607], ["Si", 0.5016, 0.0025, 0.6082], ["Si", 0.6658, 0.3384, 0.6092], ["Si", 0.8329, 0.67, 0.6059], ["Si", 0.8344, 0.1705, 0.6071], ["C", 0.1661, 0.6689, 0.5929], ["C", 0.3335, 0.9995, 0.5941], ["C", 0.17, 0.1715, 0.5947], ["C", 0.3323, 0.502, 0.5928], ["C", 0.5006, 0.836, 0.594], ["C", 0.5007, 0.3357, 0.5935], ["C", 0.6662, 0.6704, 0.593], ["C", 0.8336, 0.0042, 0.5928], ["C", 0.6674, 0.1712, 0.5943], ["C", 0.8322, 0.502, 0.5935], ["C", 0.0001, 0.8381, 0.5931], ["C", 0.0005, 0.3359, 0.5933], ["Si", 0.1665, 0.6671, 0.5514], ["Si", 0.3335, 0.9997, 0.5519], ["Si", 0.1676, 0.1677, 0.5519], ["Si", 0.3327, 0.5, 0.5513], ["Si", 0.5001, 0.834, 0.5518], ["Si", 0.5003, 0.3334, 0.5518], ["Si", 0.6665, 0.6675, 0.5513], ["Si", 0.8331, 0.0006, 0.5513], ["Si", 0.6667, 0.1677, 0.552], ["Si", 0.8326, 0.4999, 0.5516], ["Si", 0.0001, 0.8342, 0.5514], ["Si", 0.0001, 0.3337, 0.5514], ["C", 0.1667, 0.5, 0.5376], ["C", 0.3333, 0.8333, 0.5376], ["C", 0.1667, 1.0, 0.5376], ["C", 0.3333, 0.3333, 0.5376], ["C", 0.5, 0.6667, 0.5376], ["C", 0.5, 0.1667, 0.5376], ["C", 0.6667, 0.5, 0.5376], ["C", 0.8333, 0.8333, 0.5376], ["C", 0.6667, 1.0, 0.5376], ["C", 0.8333, 0.3333, 0.5376], ["C", 0.0, 0.6667, 0.5376], ["C", 0.0, 0.1667, 0.5376], ["Si", 0.1667, 0.5, 0.4956], ["Si", 0.3333, 0.8333, 0.4956], ["Si", 0.1667, 1.0, 0.4956], ["Si", 0.3333, 0.3333, 0.4956], ["Si", 0.5, 0.6667, 0.4956], ["Si", 0.5, 0.1667, 0.4956], ["Si", 0.6667, 0.5, 0.4956], ["Si", 0.8333, 0.8333, 0.4956], ["Si", 0.6667, 1.0, 0.4956], ["Si", 0.8333, 0.3333, 0.4956], ["Si", 0.0, 0.6667, 0.4956], ["Si", 0.0, 0.1667, 0.4956], ["C", 0.1667, 0.6667, 0.4816], ["C", 0.3333, 0.0, 0.4816], ["C", 0.1667, 0.1667, 0.4816], ["C", 0.3333, 0.5, 0.4816], ["C", 0.5, 0.8333, 0.4816], ["C", 0.5, 0.3333, 0.4816], ["C", 0.6667, 0.6667, 0.4816], ["C", 0.8333, 0.0, 0.4816], ["C", 0.6667, 0.1667, 0.4816], ["C", 0.8333, 0.5, 0.4816], ["C", 0.0, 0.8333, 0.4816], ["C", 0.0, 0.3333, 0.4816], ["Si", 0.1667, 0.6667, 0.4398], ["Si", 0.3333, 0.0, 0.4398], ["Si", 0.1667, 0.1667, 0.4398], ["Si", 0.3333, 0.5, 0.4398], ["Si", 0.5, 0.8333, 0.4398], ["Si", 0.5, 0.3333, 0.4398], ["Si", 0.6667, 0.6667, 0.4398], ["Si", 0.8333, 0.0, 0.4398], ["Si", 0.6667, 0.1667, 0.4398], ["Si", 0.8333, 0.5, 0.4398], ["Si", 0.0, 0.8333, 0.4398], ["Si", 0.0, 0.3333, 0.4398], ["C", 1.0, 0.5, 0.426], ["C", 0.1667, 0.8333, 0.426], ["C", 0.0, 0.0, 0.426], ["C", 0.1667, 0.3333, 0.426], ["C", 0.3333, 0.6667, 0.426], ["C", 0.3333, 0.1667, 0.426], ["C", 0.5, 0.5, 0.426], ["C", 0.6667, 0.8333, 0.426], ["C", 0.5, 1.0, 0.426], ["C", 0.6667, 0.3333, 0.426], ["C", 0.8333, 0.6667, 0.426], ["C", 0.8333, 0.1667, 0.426], ["Si", 1.0, 0.5, 0.384], ["Si", 0.1667, 0.8333, 0.384], ["Si", 0.0, 0.0, 0.384], ["Si", 0.1667, 0.3333, 0.384], ["Si", 0.3333, 0.6667, 0.384], ["Si", 0.3333, 0.1667, 0.384], ["Si", 0.5, 0.5, 0.384], ["Si", 0.6667, 0.8333, 0.384], ["Si", 0.5, 1.0, 0.384], ["Si", 0.6667, 0.3333, 0.384], ["Si", 0.8333, 0.6667, 0.384], ["Si", 0.8333, 0.1667, 0.384], ["C", 0.1667, 0.6667, 0.3701], ["C", 0.3333, 0.0, 0.3701], ["C", 0.1667, 0.1667, 0.3701], ["C", 0.3333, 0.5, 0.3701], ["C", 0.5, 0.8333, 0.3701], ["C", 0.5, 0.3333, 0.3701], ["C", 0.6667, 0.6667, 0.3701], ["C", 0.8333, 0.0, 0.3701], ["C", 0.6667, 0.1667, 0.3701], ["C", 0.8333, 0.5, 0.3701], ["C", 0.0, 0.8333, 0.3701], ["C", 0.0, 0.3333, 0.3701], ["H", 0.1667, 0.6667, 0.3464], ["H", 0.3333, 0.0, 0.3464], ["H", 0.1667, 0.1667, 0.3464], ["H", 0.3333, 0.5, 0.3464], ["H", 0.5, 0.8333, 0.3464], ["H", 0.5, 0.3333, 0.3464], ["H", 0.6667, 0.6667, 0.3464], ["H", 0.8333, 0.0, 0.3464], ["H", 0.6667, 0.1667, 0.3464], ["H", 0.8333, 0.5, 0.3464], ["H", 0.0, 0.8333, 0.3464], ["H", 0.0, 0.3333, 0.3464], ["Si", 0.9956, 0.4997, 0.9994], ["Si", 0.1674, 0.8371, 0.001], ["Si", 0.9983, 0.0039, 1.0], ["Si", 0.1656, 0.334, 0.0015], ["Si", 0.3326, 0.665, 0.0005], ["Si", 0.3354, 0.1726, 0.0012], ["Si", 0.4951, 0.5005, 0.0015], ["Si", 0.67, 0.8373, 0.997], ["Si", 0.4963, 0.0006, 0.9975], ["Si", 0.6646, 0.3402, 0.9995], ["Si", 0.8342, 0.6678, 0.9992], ["Si", 0.8334, 0.1708, 0.9999], ["C", 0.1653, 0.6676, 0.0131], ["C", 0.3342, 0.0036, 0.0141], ["C", 0.1665, 0.1681, 0.0145], ["C", 0.3307, 0.5005, 0.0156], ["C", 0.5009, 0.8353, 0.0121], ["C", 0.4996, 0.3363, 0.015], ["C", 0.6664, 0.669, 0.0125], ["C", 0.8319, 0.0026, 0.0136], ["C", 0.6635, 0.1692, 0.012], ["C", 0.8323, 0.5016, 0.0142], ["C", 0.9993, 0.8356, 0.0138], ["C", 0.9998, 0.3362, 0.0142], ["Si", 0.1662, 0.6666, 0.0555], ["Si", 0.3338, 0.0007, 0.0558], ["Si", 0.1665, 0.1666, 0.056], ["Si", 0.3329, 0.5002, 0.0565], ["Si", 0.5008, 0.834, 0.0548], ["Si", 0.5002, 0.3337, 0.0563], ["Si", 0.667, 0.6676, 0.0551], ["Si", 0.8327, 0.0001, 0.0554], ["Si", 0.6657, 0.1669, 0.0549], ["Si", 0.8331, 0.5002, 0.0557], ["Si", 0.9996, 0.8336, 0.0556], ["Si", 0.9998, 0.3338, 0.0559], ["C", 0.1667, 0.5, 0.0696], ["C", 0.3333, 0.8333, 0.0696], ["C", 0.1667, 1.0, 0.0696], ["C", 0.3333, 0.3333, 0.0696], ["C", 0.5, 0.6667, 0.0696], ["C", 0.5, 0.1667, 0.0696], ["C", 0.6667, 0.5, 0.0696], ["C", 0.8333, 0.8333, 0.0696], ["C", 0.6667, 1.0, 0.0696], ["C", 0.8333, 0.3333, 0.0696], ["C", 0.0, 0.6667, 0.0696], ["C", 0.0, 0.1667, 0.0696], ["Si", 0.1667, 0.5, 0.1116], ["Si", 0.3333, 0.8333, 0.1116], ["Si", 0.1667, 1.0, 0.1116], ["Si", 0.3333, 0.3333, 0.1116], ["Si", 0.5, 0.6667, 0.1116], ["Si", 0.5, 0.1667, 0.1116], ["Si", 0.6667, 0.5, 0.1116], ["Si", 0.8333, 0.8333, 0.1116], ["Si", 0.6667, 1.0, 0.1116], ["Si", 0.8333, 0.3333, 0.1116], ["Si", 0.0, 0.6667, 0.1116], ["Si", 0.0, 0.1667, 0.1116], ["C", 0.1667, 0.6667, 0.1255], ["C", 0.3333, 0.0, 0.1255], ["C", 0.1667, 0.1667, 0.1255], ["C", 0.3333, 0.5, 0.1255], ["C", 0.5, 0.8333, 0.1255], ["C", 0.5, 0.3333, 0.1255], ["C", 0.6667, 0.6667, 0.1255], ["C", 0.8333, 0.0, 0.1255], ["C", 0.6667, 0.1667, 0.1255], ["C", 0.8333, 0.5, 0.1255], ["C", 0.0, 0.8333, 0.1255], ["C", 0.0, 0.3333, 0.1255], ["Si", 0.1667, 0.6667, 0.1674], ["Si", 0.3333, 0.0, 0.1674], ["Si", 0.1667, 0.1667, 0.1674], ["Si", 0.3333, 0.5, 0.1674], ["Si", 0.5, 0.8333, 0.1674], ["Si", 0.5, 0.3333, 0.1674], ["Si", 0.6667, 0.6667, 0.1674], ["Si", 0.8333, 0.0, 0.1674], ["Si", 0.6667, 0.1667, 0.1674], ["Si", 0.8333, 0.5, 0.1674], ["Si", 0.0, 0.8333, 0.1674], ["Si", 0.0, 0.3333, 0.1674], ["C", 1.0, 0.5, 0.1812], ["C", 0.1667, 0.8333, 0.1812], ["C", 0.0, 0.0, 0.1812], ["C", 0.1667, 0.3333, 0.1812], ["C", 0.3333, 0.6667, 0.1812], ["C", 0.3333, 0.1667, 0.1812], ["C", 0.5, 0.5, 0.1812], ["C", 0.6667, 0.8333, 0.1812], ["C", 0.5, 1.0, 0.1812], ["C", 0.6667, 0.3333, 0.1812], ["C", 0.8333, 0.6667, 0.1812], ["C", 0.8333, 0.1667, 0.1812], ["Si", 1.0, 0.5, 0.2232], ["Si", 0.1667, 0.8333, 0.2232], ["Si", 0.0, 0.0, 0.2232], ["Si", 0.1667, 0.3333, 0.2232], ["Si", 0.3333, 0.6667, 0.2232], ["Si", 0.3333, 0.1667, 0.2232], ["Si", 0.5, 0.5, 0.2232], ["Si", 0.6667, 0.8333, 0.2232], ["Si", 0.5, 1.0, 0.2232], ["Si", 0.6667, 0.3333, 0.2232], ["Si", 0.8333, 0.6667, 0.2232], ["Si", 0.8333, 0.1667, 0.2232], ["C", 0.1667, 0.6667, 0.2371], ["C", 0.3333, 0.0, 0.2371], ["C", 0.1667, 0.1667, 0.2371], ["C", 0.3333, 0.5, 0.2371], ["C", 0.5, 0.8333, 0.2371], ["C", 0.5, 0.3333, 0.2371], ["C", 0.6667, 0.6667, 0.2371], ["C", 0.8333, 0.0, 0.2371], ["C", 0.6667, 0.1667, 0.2371], ["C", 0.8333, 0.5, 0.2371], ["C", 0.0, 0.8333, 0.2371], ["C", 0.0, 0.3333, 0.2371], ["H", 0.1667, 0.6667, 0.2608], ["H", 0.3333, 0.0, 0.2608], ["H", 0.1667, 0.1667, 0.2608], ["H", 0.3333, 0.5, 0.2608], ["H", 0.5, 0.8333, 0.2608], ["H", 0.5, 0.3333, 0.2608], ["H", 0.6667, 0.6667, 0.2608], ["H", 0.8333, 0.0, 0.2608], ["H", 0.6667, 0.1667, 0.2608], ["H", 0.8333, 0.5, 0.2608], ["H", 0.0, 0.8333, 0.2608], ["H", 0.0, 0.3333, 0.2608], ["O", 0.3256, 0.7589, 0.9133], ["Ti", 0.1912, 0.7674, 0.8358], ["Ga", 0.0056, 0.1956, 0.6679], ["Ti", 0.5112, 0.3638, 0.9371], ["Ti", 0.6539, 0.0001, 0.6738], ["O", 0.963, 0.84, 0.6919], ["O", 0.6549, 0.3663, 0.9636], ["O", 0.9955, 0.3532, 0.6905], ["O", 0.6011, 0.0362, 0.8038], ["O", 0.3356, 0.6384, 0.7883], ["O", 0.4824, 0.9938, 0.9614], ["O", 0.6721, 0.642, 0.6911], ["O", 0.8437, 0.9202, 0.8404], ["O", 0.4166, 0.4626, 0.9135], ["O", 0.1776, 0.8542, 0.9645], ["Ti", 0.8895, 0.5677, 0.7817], ["O", 0.9254, 0.1428, 0.7922], ["N", 0.8885, 0.542, 0.6948], ["Ga", 0.3287, 0.8984, 0.9366], ["O", 0.7521, 0.4323, 0.8048], ["O", 0.3656, 0.0062, 0.697], ["O", 0.006, 0.6498, 0.9108], ["O", 0.4688, 0.3158, 0.6949], ["Ga", 0.1687, 0.0244, 0.9481], ["Ga", 0.5205, 0.666, 0.7077], ["O", 0.3543, 0.1596, 0.644], ["O", 0.9771, 0.4907, 0.9631], ["O", 0.0571, 0.6342, 0.8111], ["O", 0.094, 0.7899, 0.7594], ["Ga", 0.8485, 0.9481, 0.9374], ["Ga", 0.8263, 0.3572, 0.671], ["O", 0.7275, 0.0633, 0.8523], ["O", 0.4864, 0.2214, 0.9133], ["Ga", 0.5677, 0.0882, 0.8416], ["O", 0.4458, 0.4322, 0.8561], ["N", 0.5288, 0.8425, 0.6975], ["Ti", 0.5977, 0.4227, 0.825], ["N", 0.0061, 0.0145, 0.9623], ["Ga", 0.871, 0.7622, 0.837], ["O", 0.3445, 0.4998, 0.6967], ["Ti", 0.7692, 0.0115, 0.8133], ["O", 0.9979, 0.5047, 0.643], ["Ga", 0.694, 0.695, 0.7729], ["O", 0.3273, 0.6426, 0.9643], ["O", 0.6684, 0.1678, 0.6891], ["Ti", 0.9252, 0.2755, 0.9288], ["Ga", 0.8385, 0.8351, 0.6606], ["O", 0.5186, 0.012, 0.6448], ["Ti", 0.9716, 0.9926, 0.7134], ["O", 0.84, 0.1748, 0.6442], ["Ga", 0.6037, 0.4705, 0.6672], ["O", 0.845, 0.6609, 0.9631], ["O", 0.0721, 0.0672, 0.7481], ["Ga", 0.6615, 0.3125, 0.8932], ["O", 0.8413, 0.0209, 0.6912], ["O", 0.31, 0.8527, 0.8047], ["O", 0.1769, 0.1348, 0.8657], ["O", 0.124, 0.0499, 0.8004], ["Ga", 0.7723, 0.9454, 0.8777], ["O", 0.8443, 0.1837, 0.9642], ["O", 0.3707, 0.8302, 0.75], ["O", 0.844, 0.0877, 0.9109], ["Ti", 0.2934, 0.2629, 0.8388], ["Ga", 0.0893, 0.9574, 0.8838], ["O", 0.4655, 0.4818, 0.9658], ["Ga", 0.3042, 0.3198, 0.7115], ["O", 0.6841, 0.8535, 0.644], ["N", 0.8699, 0.7397, 0.796], ["O", 0.1596, 0.3464, 0.6447], ["O", 0.6551, 0.8433, 0.7895], ["Ga", 0.8265, 0.6574, 0.7157], ["O", 0.9013, 0.8911, 0.8998], ["Ti", 0.356, 0.8379, 0.7097], ["O", 0.1499, 0.8252, 0.6436], ["Ga", 0.4771, 0.849, 0.7859], ["O", 0.4104, 0.9353, 0.8596], ["O", 0.493, 0.5057, 0.6422], ["O", 0.8521, 0.8294, 0.7417], ["O", 0.7698, 0.5586, 0.7513], ["Ti", 0.5717, 0.5738, 0.8831], ["Ga", 0.4288, 0.7901, 0.8774], ["Ti", 0.2987, 0.488, 0.9416], ["O", 0.7167, 0.5948, 0.8534], ["O", 0.6867, 0.8455, 0.961], ["Ga", 0.142, 0.6052, 0.8999], ["O", 0.4299, 0.2438, 0.8188], ["Ga", 0.0246, 0.5112, 0.7175], ["O", 0.2286, 0.6518, 0.8623], ["Ti", 0.1144, 0.1951, 0.7818], ["O", 0.2307, 0.341, 0.8088], ["O", 0.0587, 0.8228, 0.8536], ["Ti", 0.8657, 0.5378, 0.9362], ["Ti", 0.4759, 0.1601, 0.6731], ["O", 0.1712, 0.3389, 0.9647], ["O", 0.219, 0.9722, 0.9137], ["O", 0.5514, 0.5277, 0.7975], ["Ga", 0.3857, 0.503, 0.7763], ["O", 0.2716, 0.3397, 0.7522], ["N", 0.6626, 0.3439, 0.6482], ["Ti", 0.0191, 0.893, 0.7724], ["O", 0.1312, 0.441, 0.9161], ["O", 0.339, 0.1806, 0.9643], ["Ga", 0.0465, 0.675, 0.6684], ["O", 0.5326, 0.6266, 0.7469], ["O", 0.8312, 0.6752, 0.6423], ["Ga", 0.2211, 0.5242, 0.6701], ["O", 0.0287, 0.5189, 0.7582], ["N", 0.5856, 0.7586, 0.8819], ["O", 0.329, 0.6617, 0.6427], ["N", 0.1892, 0.6594, 0.6957], ["O", 0.6737, 0.5001, 0.9111], ["N", 0.8249, 0.352, 0.9138], ["Ga", 0.1958, 0.6913, 0.7747], ["O", 0.6267, 0.2753, 0.8543], ["O", 0.1283, 0.1722, 0.696], ["O", 0.9891, 0.0133, 0.6433]]}, "structure_after_r2scan": {"lattice_angstrom": [[9.228, 5.328, 0.0], [-9.228, 5.328, 0.0], [0.0, 0.0, 45.133]], "sites_fractional": [["Si", 0.9991, 0.4992, 0.6063], ["Si", 0.1629, 0.829, 0.608], ["Si", 0.0004, 0.0031, 0.6066], ["Si", 0.1675, 0.3366, 0.6076], ["Si", 0.333, 0.6656, 0.6066], ["Si", 0.3363, 0.1635, 0.6079], ["Si", 0.4969, 0.4989, 0.6068], ["Si", 0.6672, 0.8342, 0.6067], ["Si", 0.5006, 0.9985, 0.6077], ["Si", 0.6647, 0.3342, 0.6092], ["Si", 0.8322, 0.6666, 0.6059], ["Si", 0.8332, 0.1663, 0.607], ["C", 0.1657, 0.6655, 0.593], ["C", 0.3322, 0.9958, 0.594], ["C", 0.1697, 0.169, 0.5948], ["C", 0.3319, 0.4991, 0.5928], ["C", 0.5007, 0.8335, 0.5936], ["C", 0.4995, 0.3323, 0.5936], ["C", 0.6649, 0.6666, 0.5931], ["C", 0.8331, 0.001, 0.5927], ["C", 0.6665, 0.1678, 0.5943], ["C", 0.8316, 0.499, 0.5935], ["C", 0.9998, 0.8352, 0.5932], ["C", 0.9996, 0.3322, 0.5933], ["Si", 0.1664, 0.6665, 0.5514], ["Si", 0.3331, 0.9988, 0.5519], ["Si", 0.1676, 0.1674, 0.5519], ["Si", 0.3326, 0.4993, 0.5513], ["Si", 0.5002, 0.8335, 0.5516], ["Si", 0.5001, 0.3329, 0.5518], ["Si", 0.6662, 0.6668, 0.5514], ["Si", 0.833, 0.0001, 0.5512], ["Si", 0.6666, 0.1672, 0.5519], ["Si", 0.8325, 0.4994, 0.5516], ["Si", 0.0001, 0.8338, 0.5515], ["Si", 1.0, 0.3331, 0.5514], ["C", 0.1667, 0.5, 0.5376], ["C", 0.3333, 0.8333, 0.5376], ["C", 0.1667, 1.0, 0.5376], ["C", 0.3333, 0.3333, 0.5376], ["C", 0.5, 0.6667, 0.5376], ["C", 0.5, 0.1667, 0.5376], ["C", 0.6667, 0.5, 0.5376], ["C", 0.8333, 0.8333, 0.5376], ["C", 0.6667, 1.0, 0.5376], ["C", 0.8333, 0.3333, 0.5376], ["C", 0.0, 0.6667, 0.5376], ["C", 0.0, 0.1667, 0.5376], ["Si", 0.1667, 0.5, 0.4956], ["Si", 0.3333, 0.8333, 0.4956], ["Si", 0.1667, 1.0, 0.4956], ["Si", 0.3333, 0.3333, 0.4956], ["Si", 0.5, 0.6667, 0.4956], ["Si", 0.5, 0.1667, 0.4956], ["Si", 0.6667, 0.5, 0.4956], ["Si", 0.8333, 0.8333, 0.4956], ["Si", 0.6667, 1.0, 0.4956], ["Si", 0.8333, 0.3333, 0.4956], ["Si", 0.0, 0.6667, 0.4956], ["Si", 0.0, 0.1667, 0.4956], ["C", 0.1667, 0.6667, 0.4816], ["C", 0.3333, 0.0, 0.4816], ["C", 0.1667, 0.1667, 0.4816], ["C", 0.3333, 0.5, 0.4816], ["C", 0.5, 0.8333, 0.4816], ["C", 0.5, 0.3333, 0.4816], ["C", 0.6667, 0.6667, 0.4816], ["C", 0.8333, 0.0, 0.4816], ["C", 0.6667, 0.1667, 0.4816], ["C", 0.8333, 0.5, 0.4816], ["C", 0.0, 0.8333, 0.4816], ["C", 0.0, 0.3333, 0.4816], ["Si", 0.1667, 0.6667, 0.4398], ["Si", 0.3333, 0.0, 0.4398], ["Si", 0.1667, 0.1667, 0.4398], ["Si", 0.3333, 0.5, 0.4398], ["Si", 0.5, 0.8333, 0.4398], ["Si", 0.5, 0.3333, 0.4398], ["Si", 0.6667, 0.6667, 0.4398], ["Si", 0.8333, 0.0, 0.4398], ["Si", 0.6667, 0.1667, 0.4398], ["Si", 0.8333, 0.5, 0.4398], ["Si", 0.0, 0.8333, 0.4398], ["Si", 0.0, 0.3333, 0.4398], ["C", 1.0, 0.5, 0.426], ["C", 0.1667, 0.8333, 0.426], ["C", 0.0, 0.0, 0.426], ["C", 0.1667, 0.3333, 0.426], ["C", 0.3333, 0.6667, 0.426], ["C", 0.3333, 0.1667, 0.426], ["C", 0.5, 0.5, 0.426], ["C", 0.6667, 0.8333, 0.426], ["C", 0.5, 1.0, 0.426], ["C", 0.6667, 0.3333, 0.426], ["C", 0.8333, 0.6667, 0.426], ["C", 0.8333, 0.1667, 0.426], ["Si", 1.0, 0.5, 0.384], ["Si", 0.1667, 0.8333, 0.384], ["Si", 0.0, 0.0, 0.384], ["Si", 0.1667, 0.3333, 0.384], ["Si", 0.3333, 0.6667, 0.384], ["Si", 0.3333, 0.1667, 0.384], ["Si", 0.5, 0.5, 0.384], ["Si", 0.6667, 0.8333, 0.384], ["Si", 0.5, 1.0, 0.384], ["Si", 0.6667, 0.3333, 0.384], ["Si", 0.8333, 0.6667, 0.384], ["Si", 0.8333, 0.1667, 0.384], ["C", 0.1667, 0.6667, 0.3701], ["C", 0.3333, 0.0, 0.3701], ["C", 0.1667, 0.1667, 0.3701], ["C", 0.3333, 0.5, 0.3701], ["C", 0.5, 0.8333, 0.3701], ["C", 0.5, 0.3333, 0.3701], ["C", 0.6667, 0.6667, 0.3701], ["C", 0.8333, 0.0, 0.3701], ["C", 0.6667, 0.1667, 0.3701], ["C", 0.8333, 0.5, 0.3701], ["C", 0.0, 0.8333, 0.3701], ["C", 0.0, 0.3333, 0.3701], ["H", 0.1667, 0.6667, 0.3464], ["H", 0.3333, 0.0, 0.3464], ["H", 0.1667, 0.1667, 0.3464], ["H", 0.3333, 0.5, 0.3464], ["H", 0.5, 0.8333, 0.3464], ["H", 0.5, 0.3333, 0.3464], ["H", 0.6667, 0.6667, 0.3464], ["H", 0.8333, 0.0, 0.3464], ["H", 0.6667, 0.1667, 0.3464], ["H", 0.8333, 0.5, 0.3464], ["H", 0.0, 0.8333, 0.3464], ["H", 0.0, 0.3333, 0.3464], ["Si", 0.9969, 0.498, 0.0], ["Si", 0.168, 0.834, 0.0013], ["Si", 0.0001, 0.0017, 0.9997], ["Si", 0.1669, 0.3321, 0.0018], ["Si", 0.3334, 0.6624, 0.0007], ["Si", 0.3362, 0.1699, 0.0012], ["Si", 0.4966, 0.4985, 0.0015], ["Si", 0.6709, 0.8345, 0.9972], ["Si", 0.4968, 0.9971, 0.9975], ["Si", 0.6658, 0.3372, 0.9997], ["Si", 0.8347, 0.665, 0.9991], ["Si", 0.8347, 0.1683, 0.9998], ["C", 0.1666, 0.6655, 0.0132], ["C", 0.3348, 0.0013, 0.014], ["C", 0.1676, 0.1661, 0.0144], ["C", 0.3322, 0.4987, 0.0156], ["C", 0.5017, 0.8327, 0.012], ["C", 0.5005, 0.3342, 0.0148], ["C", 0.6674, 0.6667, 0.0125], ["C", 0.8331, 0.0006, 0.0134], ["C", 0.6646, 0.1665, 0.0118], ["C", 0.8329, 0.4996, 0.0143], ["C", 0.9998, 0.8331, 0.0136], ["C", 0.0004, 0.334, 0.0141], ["Si", 0.1664, 0.6662, 0.0556], ["Si", 0.334, 0.0004, 0.0558], ["Si", 0.1666, 0.1662, 0.056], ["Si", 0.3331, 0.4998, 0.0566], ["Si", 0.5009, 0.8335, 0.0548], ["Si", 0.5002, 0.3333, 0.0562], ["Si", 0.667, 0.667, 0.0551], ["Si", 0.833, 0.9997, 0.0553], ["Si", 0.6658, 0.1663, 0.0549], ["Si", 0.833, 0.4998, 0.0558], ["Si", 0.9995, 0.8331, 0.0555], ["Si", 1.0, 0.3335, 0.0559], ["C", 0.1667, 0.5, 0.0696], ["C", 0.3333, 0.8333, 0.0696], ["C", 0.1667, 1.0, 0.0696], ["C", 0.3333, 0.3333, 0.0696], ["C", 0.5, 0.6667, 0.0696], ["C", 0.5, 0.1667, 0.0696], ["C", 0.6667, 0.5, 0.0696], ["C", 0.8333, 0.8333, 0.0696], ["C", 0.6667, 1.0, 0.0696], ["C", 0.8333, 0.3333, 0.0696], ["C", 0.0, 0.6667, 0.0696], ["C", 0.0, 0.1667, 0.0696], ["Si", 0.1667, 0.5, 0.1116], ["Si", 0.3333, 0.8333, 0.1116], ["Si", 0.1667, 1.0, 0.1116], ["Si", 0.3333, 0.3333, 0.1116], ["Si", 0.5, 0.6667, 0.1116], ["Si", 0.5, 0.1667, 0.1116], ["Si", 0.6667, 0.5, 0.1116], ["Si", 0.8333, 0.8333, 0.1116], ["Si", 0.6667, 1.0, 0.1116], ["Si", 0.8333, 0.3333, 0.1116], ["Si", 0.0, 0.6667, 0.1116], ["Si", 0.0, 0.1667, 0.1116], ["C", 0.1667, 0.6667, 0.1255], ["C", 0.3333, 0.0, 0.1255], ["C", 0.1667, 0.1667, 0.1255], ["C", 0.3333, 0.5, 0.1255], ["C", 0.5, 0.8333, 0.1255], ["C", 0.5, 0.3333, 0.1255], ["C", 0.6667, 0.6667, 0.1255], ["C", 0.8333, 0.0, 0.1255], ["C", 0.6667, 0.1667, 0.1255], ["C", 0.8333, 0.5, 0.1255], ["C", 0.0, 0.8333, 0.1255], ["C", 0.0, 0.3333, 0.1255], ["Si", 0.1667, 0.6667, 0.1674], ["Si", 0.3333, 0.0, 0.1674], ["Si", 0.1667, 0.1667, 0.1674], ["Si", 0.3333, 0.5, 0.1674], ["Si", 0.5, 0.8333, 0.1674], ["Si", 0.5, 0.3333, 0.1674], ["Si", 0.6667, 0.6667, 0.1674], ["Si", 0.8333, 0.0, 0.1674], ["Si", 0.6667, 0.1667, 0.1674], ["Si", 0.8333, 0.5, 0.1674], ["Si", 0.0, 0.8333, 0.1674], ["Si", 0.0, 0.3333, 0.1674], ["C", 1.0, 0.5, 0.1812], ["C", 0.1667, 0.8333, 0.1812], ["C", 0.0, 0.0, 0.1812], ["C", 0.1667, 0.3333, 0.1812], ["C", 0.3333, 0.6667, 0.1812], ["C", 0.3333, 0.1667, 0.1812], ["C", 0.5, 0.5, 0.1812], ["C", 0.6667, 0.8333, 0.1812], ["C", 0.5, 1.0, 0.1812], ["C", 0.6667, 0.3333, 0.1812], ["C", 0.8333, 0.6667, 0.1812], ["C", 0.8333, 0.1667, 0.1812], ["Si", 1.0, 0.5, 0.2232], ["Si", 0.1667, 0.8333, 0.2232], ["Si", 0.0, 0.0, 0.2232], ["Si", 0.1667, 0.3333, 0.2232], ["Si", 0.3333, 0.6667, 0.2232], ["Si", 0.3333, 0.1667, 0.2232], ["Si", 0.5, 0.5, 0.2232], ["Si", 0.6667, 0.8333, 0.2232], ["Si", 0.5, 1.0, 0.2232], ["Si", 0.6667, 0.3333, 0.2232], ["Si", 0.8333, 0.6667, 0.2232], ["Si", 0.8333, 0.1667, 0.2232], ["C", 0.1667, 0.6667, 0.2371], ["C", 0.3333, 0.0, 0.2371], ["C", 0.1667, 0.1667, 0.2371], ["C", 0.3333, 0.5, 0.2371], ["C", 0.5, 0.8333, 0.2371], ["C", 0.5, 0.3333, 0.2371], ["C", 0.6667, 0.6667, 0.2371], ["C", 0.8333, 0.0, 0.2371], ["C", 0.6667, 0.1667, 0.2371], ["C", 0.8333, 0.5, 0.2371], ["C", 0.0, 0.8333, 0.2371], ["C", 0.0, 0.3333, 0.2371], ["H", 0.1667, 0.6667, 0.2608], ["H", 0.3333, 0.0, 0.2608], ["H", 0.1667, 0.1667, 0.2608], ["H", 0.3333, 0.5, 0.2608], ["H", 0.5, 0.8333, 0.2608], ["H", 0.5, 0.3333, 0.2608], ["H", 0.6667, 0.6667, 0.2608], ["H", 0.8333, 0.0, 0.2608], ["H", 0.6667, 0.1667, 0.2608], ["H", 0.8333, 0.5, 0.2608], ["H", 0.0, 0.8333, 0.2608], ["H", 0.0, 0.3333, 0.2608], ["O", 0.3242, 0.7444, 0.9133], ["Ti", 0.1911, 0.7438, 0.8356], ["Ga", 0.0025, 0.1899, 0.6681], ["Ti", 0.5081, 0.3495, 0.9377], ["Ti", 0.649, 0.9849, 0.6735], ["O", 0.9609, 0.8312, 0.6915], ["O", 0.6587, 0.3614, 0.9634], ["O", 0.974, 0.3266, 0.6918], ["O", 0.6019, 0.0103, 0.804], ["O", 0.3338, 0.6108, 0.789], ["O", 0.4819, 0.9871, 0.9613], ["O", 0.6663, 0.6204, 0.6923], ["O", 0.8432, 0.8935, 0.8405], ["O", 0.4165, 0.4473, 0.9134], ["O", 0.1783, 0.8476, 0.9646], ["Ti", 0.888, 0.5386, 0.7811], ["O", 0.9277, 0.1131, 0.7923], ["N", 0.8935, 0.5328, 0.6947], ["Ga", 0.3284, 0.8841, 0.9371], ["O", 0.75, 0.404, 0.8043], ["O", 0.3623, 0.9855, 0.6969], ["O", 0.0049, 0.6374, 0.9107], ["O", 0.4623, 0.2959, 0.6949], ["Ga", 0.1719, 0.0157, 0.9481], ["Ga", 0.5206, 0.65, 0.7093], ["O", 0.3521, 0.1498, 0.6439], ["O", 0.9801, 0.491, 0.9636], ["O", 0.0572, 0.6103, 0.8107], ["O", 0.0949, 0.7645, 0.7588], ["Ga", 0.8499, 0.9326, 0.9377], ["Ga", 0.8204, 0.3444, 0.671], ["O", 0.7285, 0.0391, 0.852], ["O", 0.4879, 0.2093, 0.9135], ["Ga", 0.5703, 0.0678, 0.8415], ["O", 0.4465, 0.407, 0.8567], ["N", 0.5251, 0.824, 0.6974], ["Ti", 0.6005, 0.397, 0.8257], ["N", 0.0107, 0.0116, 0.9617], ["Ga", 0.8719, 0.7365, 0.8367], ["O", 0.3449, 0.4838, 0.6977], ["Ti", 0.7694, 0.9841, 0.8136], ["O", 0.9949, 0.4947, 0.6428], ["Ga", 0.6923, 0.6673, 0.7736], ["O", 0.3274, 0.6376, 0.9644], ["O", 0.6599, 0.1506, 0.6889], ["Ti", 0.9265, 0.2579, 0.9281], ["Ga", 0.8422, 0.8326, 0.6597], ["O", 0.5145, 0.0025, 0.6445], ["Ti", 0.9658, 0.9772, 0.7134], ["O", 0.8371, 0.167, 0.6442], ["Ga", 0.5932, 0.453, 0.6674], ["O", 0.8444, 0.6563, 0.9628], ["O", 0.0718, 0.0423, 0.7479], ["Ga", 0.6637, 0.2966, 0.8939], ["O", 0.8329, 0.0022, 0.6912], ["O", 0.31, 0.827, 0.8046], ["O", 0.1731, 0.1085, 0.8654], ["O", 0.1249, 0.0175, 0.7996], ["Ga", 0.773, 0.9229, 0.8779], ["O", 0.848, 0.1793, 0.964], ["O", 0.3706, 0.8017, 0.7502], ["O", 0.8437, 0.0703, 0.9105], ["Ti", 0.2974, 0.2391, 0.8398], ["Ga", 0.0876, 0.9319, 0.8842], ["O", 0.469, 0.4788, 0.9655], ["Ga", 0.3009, 0.3005, 0.7118], ["O", 0.6837, 0.848, 0.6438], ["N", 0.8687, 0.7114, 0.7957], ["O", 0.1593, 0.3431, 0.6452], ["O", 0.6536, 0.8158, 0.7905], ["Ga", 0.8237, 0.6389, 0.7155], ["O", 0.9012, 0.8711, 0.9003], ["Ti", 0.3538, 0.8192, 0.7101], ["O", 0.1486, 0.8161, 0.6438], ["Ga", 0.4761, 0.8225, 0.7865], ["O", 0.4116, 0.9144, 0.8591], ["O", 0.4876, 0.4956, 0.6426], ["O", 0.8489, 0.8054, 0.7418], ["O", 0.7722, 0.5344, 0.7511], ["Ti", 0.5715, 0.5529, 0.8834], ["Ga", 0.4285, 0.7705, 0.8777], ["Ti", 0.3032, 0.4833, 0.9422], ["O", 0.7162, 0.5701, 0.853], ["O", 0.6874, 0.8396, 0.9611], ["Ga", 0.1392, 0.5901, 0.9004], ["O", 0.4312, 0.2151, 0.8201], ["Ga", 0.0248, 0.4914, 0.7165], ["O", 0.2276, 0.631, 0.8626], ["Ti", 0.1158, 0.1652, 0.7823], ["O", 0.2348, 0.3131, 0.809], ["O", 0.0588, 0.7991, 0.8536], ["Ti", 0.8661, 0.5285, 0.9373], ["Ti", 0.4702, 0.1401, 0.6724], ["O", 0.1753, 0.3356, 0.9651], ["O", 0.2217, 0.9594, 0.9138], ["O", 0.5505, 0.4982, 0.7978], ["Ga", 0.3836, 0.4745, 0.7774], ["O", 0.2708, 0.3136, 0.7528], ["N", 0.6588, 0.3337, 0.6484], ["Ti", 0.018, 0.8655, 0.7717], ["O", 0.1324, 0.4278, 0.9162], ["O", 0.3408, 0.177, 0.9639], ["Ga", 0.0494, 0.6615, 0.6679], ["O", 0.5311, 0.6028, 0.748], ["O", 0.8296, 0.6707, 0.6422], ["Ga", 0.2418, 0.5227, 0.6689], ["O", 0.0297, 0.4956, 0.7574], ["N", 0.5846, 0.7371, 0.8817], ["O", 0.3375, 0.6632, 0.6421], ["N", 0.1907, 0.64, 0.6948], ["O", 0.6746, 0.4858, 0.911], ["N", 0.8288, 0.34, 0.9142], ["Ga", 0.1952, 0.6639, 0.7747], ["O", 0.6324, 0.2552, 0.855], ["O", 0.1195, 0.1601, 0.6968], ["O", 0.9895, 0.0106, 0.6432]]}, "definitions": "The barrier for holes is the channel's valence edge less the insulator's, and that for electrons is the insulator's conduction edge less the channel's. By our own rule, the glass's valence edge passes over one filled level for every 20 anions, which in oxides usually puts it 0.2 to 0.7 eV under the highest, and with nitrogen can put it further. Its conduction edge passes over up to as many empty levels that are spread over fewer than ten atoms.", "run_times": ["r²SCAN and HSE06 on the channel's crystal (8 atoms): 8 s on 16 vCPUs (Intel Xeon).", "melt, quench and vibrations of the glass with PET-MAD, 6 runs (118 atoms): 2,036 to 2,342 s each on 4 vCPUs (AMD EPYC).", "r²SCAN relaxation of the glass in the DFT code, 6 runs (118 atoms): 258 to 936 s each on 16 vCPUs (Intel Xeon).", "levels of the glass in the DFT code, once with HSE06 and twice with dielectric-dependent PBE0, 6 runs (118 atoms): 484 to 1,253 s each on 16 vCPUs (AMD EPYC, Intel Xeon).", "melt and quench of the insulator on the channel with PET-MAD, 10 runs (284 atoms): 978 to 1,568 s each on 16 vCPUs (AMD EPYC).", "r²SCAN relaxation of the stack in the DFT code, 10 runs (380 atoms): 224 to 611 s each on 16 vCPUs (Intel Xeon)."]}